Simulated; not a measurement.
{"formula": "TlI2Br6", "space_group": "C2/c", "property": "plasma frequency and Fermi velocity", "method": {"name": "r²SCAN+rVV10", "program": "The DFT code and BoltzTraP2 26.3.1", "known_error": "In our tests on 28 metals, its plasma frequencies missed the measured ones by 13% in the median and were mostly too high, most of all in the magnets Fe and FeSn, at 1.7 and 2.6 times the measured."}, "notes": ["BoltzTraP2 interpolated the bands from 5808 irreducible k-points. The sums over the Fermi surface are at 300 K, without spin–orbit coupling. The plasma frequency is Drude's, unscreened. All electrons are taken to have one mean free path λ, which isn't calculated. Correlations that make electrons heavier are left out."], "caution": "Some of these results are doubtful; see the notes after them.", "structure": {"cell": {"a": 13.15, "b": 15.648, "c": 6.288, "beta": 97.57}, "sites": [["Tl", "4e", 0, 0.0796, 0.25], ["I", "8f", 0.1325, 0.3158, 0.4027], ["Br", "8f", 0.1356, 0.4286, 0.7006], ["Br", "8f", 0.1237, 0.0603, 0.615], ["Br", "8f", 0.1279, 0.1939, 0.0762]], "relaxed_in": "r²SCAN+rVV10", "starting_structure": "a calculated one from the Alexandria database"}, "values": {"plasma_frequency_eV": 1.05, "rms_fermi_velocity_1e5_m_per_s": 2.21, "resistivity_times_mean_free_path_1e-16_ohm_m2": 105, "lowest_plasma_frequency_eV": 0.18, "highest_plasma_frequency_eV": 1.77, "resistivity_times_mean_free_path_along_best_axis_1e-16_ohm_m2": 37.5, "resistivity_times_mean_free_path_along_worst_axis_1e-16_ohm_m2": null}, "ground_state": {"method": "r²SCAN+rVV10", "program": "dft", "energy_above_hull_meV_per_atom": 52, "magnetic_order": "none"}, "notes_on_the_results": {"notes": ["The plasma frequency is 1.77 eV at 18° from the normal to the bc plane, 0.39 at 18° from c and 0.18 along b, with a root mean square of 1.05. On their own k-mesh, these sums have 0.31 states per eV and atom at the Fermi level.", "The resistivity times λ is 37.5 × 10⁻¹⁶ Ω m² at 19° from the normal to the bc plane, 634 at 19° from c and 2600 along b, with a harmonic mean of 105. A product of over 999 isn't given as a value, since it is only rough, and the k-mesh's noise can make it far too low.", "A plasma frequency under 0.2 eV may be mostly the k-mesh's noise.", "Its free electrons move almost only along one direction. Such a metal often opens a gap by a Peierls distortion, which needs a larger cell or less symmetry than the relaxation allows.", "The remaining notes are on the crystal's structure and ground state.", "The crystal's relaxation moved far from the starting structure.", "In our runs, under 1% of the halogen-rich crystals that began from a measured structure were metals without moments. So the real crystal may distort, split its valences or take moments, and have a gap, though HSE06 seldom opened one in such a metal's own structure."]}, "run_times": {"this_property": ["r²SCAN+rVV10 single point with band energies, 17 runs (18 atoms, 80 k-points): from 32 s (bands at 42 k-points) to 3.1 min (bands at 968 k-points) on 16 vCPUs (Intel Xeon), summing to 29 min.", "BoltzTraP2, band interpolation and Boltzmann transport, 5 runs (18 atoms, 6 bands): from 2 s (42 irreducible k-points) to 13 s (1,902 irreducible k-points) on 4 vCPUs (Intel Xeon), summing to 23 s.", "BoltzTraP2, band interpolation and Boltzmann transport (18 atoms, 6 bands, 5,808 irreducible k-points): 74 s on 32 vCPUs (AMD EPYC).", "Together these used 8.3 vCPU-hours."]}}